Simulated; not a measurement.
{"material": "amorphous Sn₆₀In₄₀ oxide", "family": "amorphous oxide semiconductors", "design": {"base": "Sn", "second": "In", "second_percent": 40, "third": null, "third_percent": 0, "fourth": null, "fourth_percent": 0}, "nominal_atomic_percent": {"In": 14.29, "O": 64.29, "Sn": 21.43}, "method": "The learned potential PET-MAD-S 1.6 cooled 6 melts of about 98 atoms (starting temperature 3300 to 3700 K) at 73 to 240 K/ps, with its pressure corrected to DFT's, to 45% of their starting temperature, and then to 300 K in a few ps. r²SCAN+rVV10 then relaxed each glass's atoms and volume at 0 K. Springs kept the hot anions from pairing. So fast a quench leaves more disorder than a real glass has, and the composition may really crystallise or unmix. VASP then calculated the cells in r²SCAN+rVV10 at one k-point, without spin. A cell counts as relaxed if no force is over 0.15 eV/Å. A learned potential proposes how the ions follow a strain or a field, and directions in which it slides are pinned. That can leave one cell's modulus a fifth too high. The moduli are Voigt's averages, an upper bound. Neighbours are counted within 1.32 times the cation's usual distance to its three nearest anions, and their means are over the cations. The mean bond length averages each kind of bond's median. The formation energy is from the elements' crystals and molecules, whose runs had their own cutoff and k-meshes, with no correction. The electrons' responses are plain r²SCAN's. ε∞ is from our DFT code, by perturbation theory on a 3×3×3 mesh, with the cells as VASP had relaxed them. The ions' part of κ is VASP's, with Born charges from a finite field at one k-point. The spectrum is VASP's, of independent electrons on a 3×3×3 mesh, with the empty bands raised by HSE06's shift. Tauc's line is fitted where α is 30,000 to 200,000 per cm, and no gap is given where it ends well below the cells' lowest transitions. The index is at 633 nm, from our DFT code's ε∞, with that spectrum's dispersion.", "check_against_measurements": {"summary": "Against measurements on dense films and bulk glasses of oxides and oxynitrides, this method's mean error, and its root-mean-square error in a change, were: density 1% low and 5% (45 cases); Young's modulus 18% low and 21% (29 cases); index 1% high and 3% (34 cases); dielectric constant κ 3% low and 37% (76 cases); Tauc gap 13% low and 23% (31 cases, and 1 with no value). Over amorphous materials of all sorts, they were 1% high and 2% for 50 bond lengths, and 1% high and 13% for 53 coordination numbers. No formation energy or thermal conductivity was compared. Those cases had ε∞ from VASP's finite field at one k-point, so the index and κ with our DFT code's ε∞ haven't been compared with measurements.", "properties": {"density": {"bar": "met", "least_change_taken_as_resolved": "12%"}, "Young's modulus": {"bar": "missed, with an error in a change of 21% (23% among films), against a bar of 11% and 64% for predicting no change", "least_change_taken_as_resolved": "26%"}, "refractive index": {"bar": "missed, with an error in a change of 4.1% among films, against a bar of 3.5% and 19% for predicting no change", "least_change_taken_as_resolved": "7%"}, "dielectric constant κ": {"bar": "missed, with an error in a change of 37% (45% among films), against a bar of 15% and 90% for predicting no change", "least_change_taken_as_resolved": "57%"}, "mean bond length": {"bar": "missed, with an error in a change of 2.7% among films, against a bar of 2% and 22% for predicting no change", "least_change_taken_as_resolved": "4%"}, "mean coordination number": {"bar": "missed, with an error in a change of 13% (15% among films), against a bar of 10% and 69% for predicting no change", "least_change_taken_as_resolved": "17%"}}}, "density_g_per_cm3": {"mean": 6.664, "standard_error": 0.036, "cells": 6}, "youngs_modulus_gpa": {"mean": 118.088, "standard_error": 3.629, "cells": 6}, "refractive_index": {"mean": 2.156, "standard_error": 0.007, "cells": 4}, "static_dielectric_constant": {"mean": 15.062, "standard_error": 0.198, "cells": 4}, "tauc_gap_ev": {"mean": 2.112, "standard_error": 0.036, "cells": 4}, "mean_coordination": {"mean": 5.805, "standard_error": 0.025, "cells": 6}, "mean_bond_length_angstrom": {"mean": 2.104, "standard_error": 0.002, "cells": 6}, "formation_energy_ev_per_atom": {"mean": -1.763, "standard_error": 0.004, "cells": 6}, "reuss_lower_bound_on_youngs_modulus_gpa": 103.952, "neighbours": {"In": {"O": {"number": 5.893, "median_distance_angstrom": 2.167}}, "O": {"In": {"number": 1.31, "median_distance_angstrom": 2.167}, "Sn": {"number": 1.915, "median_distance_angstrom": 2.061}}, "Sn": {"O": {"number": 5.746, "median_distance_angstrom": 2.061}}}, "spectrum": {"note": "Near and below the gap it includes the defect states that so fast a quench leaves.", "photon_energy_ev": [1.1, 1.6, 2.1, 2.6, 3.1, 3.6, 4.1, 4.6, 5.1], "epsilon_2": [0.0, 0.0, 0.039, 0.175, 0.487, 0.798, 1.081, 1.336, 1.566]}, "notes_on_the_results": {"remarks": ["1 of the 6 melts showed Bragg peaks at first, and ended amorphous only when cooled again, faster.", "HSE06's highest filled and lowest empty levels at Γ, which may be a defect's, lie 2.10, 1.78, 2.02, 2.09 eV apart in the cells. It puts the six levels on each side of the gap 1.10 eV further apart, on average, than r²SCAN does.", "Tauc's line is fitted to the cells' mean r²SCAN spectrum of independent electrons, raised by that much, where α is 30,000 to 200,000 cm⁻¹. α first reaches 10,000 cm⁻¹ at 2.60 eV and 100,000 cm⁻¹ at 4.15 eV.", "The cells' own indices are 2.147, 2.141, 2.173, 2.161, and those cells' mean density is 6.649 g/cm³.", "These cells' mean spectrum absorbs at the index's wavelength (α is about 1,000 cm⁻¹), so that figure is the real part."]}, "run_times": ["melt and quench on the learned potential PET-MAD-S 1.6, 6 runs (98 atoms): 6,487 to 17,999 s each on 4 vCPUs (AMD EPYC).", "r²SCAN response to a field in our DFT code, 4 runs (98 atoms): 29 to 35 s each on one H100."]}